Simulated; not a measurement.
{"property": "hyperfine couplings of a paramagnetic defect, as ESR and ENDOR would see them", "host": "rock-salt MgO", "formula": "MgO", "defect": "B on a site of Mg next to Sc on a site of Mg", "symbol": "B_Mg–Sc_Mg", "charge": -1, "spin_S": "1/2", "method": "Every coupling is calculated by DFT, and not measured, in the plane-wave PAW program VASP 6.6.1 (a patched build), with the tensors as in Szász, Hornos, Marsman and Gali (Phys. Rev. B 88, 075202). Each is under its method's name: the screened hybrid HSE06; DD-PBE0, an unscreened hybrid with a share of 1/ε∞ = 0.333 of exact exchange (with ε∞ from r²SCAN in our DFT code); the meta-GGA r²SCAN; or the GGA PBEsol. With less exact exchange a trapped carrier tends to spread further. The cell has 160 sites, on r²SCAN's lattice from our DFT code, with the Γ point alone, a cutoff of 405 eV and the PAW files B, Mg_pv, O and Sc_sv. The starting structure and the spin came from an earlier search over sites, shapes and spins, in r²SCAN and HSE06 in our DFT code. HSE06 relaxed it at that spin, aiming at forces under 0.05 eV/Å. Each method was then made self-consistent at that one structure and spin, from HSE06's orbitals. The contact term includes VASP's perturbative term for the core's polarisation at B, O and Sc, which VASP finds with a GGA's potential in every method. It leaves out the frozen core's polarisation at Mg. The calculation is scalar-relativistic, with no spin–orbit coupling, and so has no g shift and no orbital term. It has no vibrations either. Nuclear spins, moments and abundances are from EasySpin's table, after Stone (IAEA INDC(NDS)-0658 and 0650).", "lab_check": "For nuclei other than transition-metal guests' own, the method passed its check against 73 measured couplings of 45 centres: HSE06's median error in a coupling's size was 7%, with 65 within 30%. DD-PBE0's was 7%, r²SCAN's 10% and PBEsol's 19%. HSE06's median error in 16 measured quadrupole couplings' sizes was 8%, and 58 of 71 centres had the point group of their source's model. Signs weren't checked, and many of the measured values were read from abstracts or from others' tables. Another 8 measured centres have no finished calculation.", "known_error": "In tests in HSE06 on a few centres, the largest coupling of the atom with the most spin changed by up to 7% in a cell twice as large (5 centres, in SiC, AlN, Si₃N₄ and HfO₂), by up to 3% with a higher cutoff and finer grids (9 centres), and by under 1% when relaxed further (10). In the first two of those tests, weaker couplings changed by up to 11% and 6%. All of those were at the Γ point. For five more centres in smaller cells of InGaZnO₄, In₂O₃ and ZnO, three of them at a mean-value point, the higher cutoff and finer grids changed none by over 4%. In narrower gaps the spin reaches further, and the errors are larger: for Se⁺ in Si, in PBEsol, 512 sites on a mesh changed the nearest Si's coupling by about 20%, and a weaker one by over a factor of two. Each PAW file was tested on a few small radicals or free ions, against all-electron X2C in PySCF in the same functional, with the coupling's operator by our own code. Each isotope below has VASP's error in a for the worst test with s-like spin, and for the worst with pure p or d spin, whose a comes from polarisation alone, where there was such a test. Those errors are percentages of the all-electron HSE06 value, and a positive one lies on the side away from zero. With p or d spin, much of r²SCAN's and PBEsol's difference from HSE06 in a is this error in the core's treatment, so b and the atoms' spins compare the functionals more fairly. The field gradients weren't tested in that way. Quadrupole couplings of B, Zn, Ga, Ge and In may be somewhat off. Searching 61 defects again, with three times the random moves, found a lower state at 7 of their 183 stable charges (4%).", "definitions": "Couplings are for H = S·A·I, with the state's whole spin S, and include the sign of the isotope's magnetic moment. The isotropic part a is the contact term. The axial part b is half of the dipolar principal value of largest size, so an axial tensor has a + 2b along its axis and a − b across it. At g = 2, 28.0 MHz splits a line by 1 mT. Vzz is the electric field gradient's principal value of largest size, and η is |Vxx − Vyy|/|Vzz|. In the methods other than HSE06, b and Vzz are from the principal values whose axes lie nearest to HSE06's. An atom's spin is the net spin, in electrons, of all the space that is nearer to it than to any other atom, so a vacancy's is shared among its neighbours. The parts by angular momentum are those within its PAW sphere, which misses much of a diffuse orbital and can take in some of a neighbour's. Places are in Å from the defect's middle. They and the axes are in the Cartesian frame of the primitive cell below. A small v is a vacancy.", "structure_in_HSE06": {"in_words": "One B lies between the sites, with 1 O at 1.37 Å, 2 Mg at 2.33 Å and 1 Sc at 2.38 Å. One Sc lies 0.39 Å from a 6-fold site of Mg, with 6 O at 2.05 to 2.41 Å and 1 B at 2.38 Å. A 6-fold site of Mg is empty, 1.04 Å from the B and 2.59 Å from the Sc. Those two atoms are 2.38 Å apart.", "atoms_as_element_x_y_z_spin": ["B -0.44 0.61 0.44 0.58", "Sc 1.13 -0.26 -1.13 0.13", "O -0.84 1.86 0.85 0.07", "O -0.82 -0.43 -1.73 0.01", "O 1.73 -0.43 0.82 0.01", "O 1.47 1.81 -1.48 0.03", "O 1.37 -2.44 -1.37 0.00", "O -0.69 -2.60 0.69 0.02", "O -0.69 -0.34 2.98 0.04", "O -2.99 -0.34 0.69 0.04", "Mg 1.56 1.77 0.74 0.02", "Mg -0.73 1.77 -1.56 0.02", "O 3.53 -0.34 -1.39 0.00", "O 1.40 -0.34 -3.53 0.00", "Mg -2.90 1.70 0.72 0.00", "Mg -0.72 1.70 2.90 0.00", "Mg -0.70 -2.38 2.73 0.00", "Mg -2.73 -2.38 0.69 0.00", "Mg -2.74 -0.35 2.73 0.00", "Mg -0.74 -2.46 -1.37 0.00", "Mg 1.37 -2.46 0.75 0.00", "Mg 1.36 -0.36 2.79 0.00", "Mg -2.79 -0.36 -1.37 0.00"]}, "spin_on_all_atoms_by_element": {"HSE06": {"B": 0.58, "Mg": 0.06, "O": 0.23, "Sc": 0.13}, "DD-PBE0": {"B": 0.59, "Mg": 0.06, "O": 0.23, "Sc": 0.12}, "r²SCAN": {"B": 0.58, "Mg": 0.06, "O": 0.23, "Sc": 0.14}, "PBEsol": {"B": 0.52, "Mg": 0.08, "O": 0.24, "Sc": 0.16}}, "isotopes": {"¹¹B": {"I": "3/2", "γ/2π_MHz/T": 13.663, "Q_barn": 0.04059, "natural_abundance_percent": 80.1, "tests_on_radicals": {"with s-like spin": {"all_electron_a_in_HSE06_MHz": 375, "VASP's_error_percent": {"HSE06": 1, "r²SCAN": 2, "PBEsol": 4}}, "with pure p spin": {"all_electron_a_in_HSE06_MHz": -22.0, "VASP's_error_percent": {"HSE06": 99, "r²SCAN": -81, "PBEsol": 5}}, "VASP's_error_in_b_in_HSE06_percent": 2}}, "⁴⁵Sc": {"I": "7/2", "γ/2π_MHz/T": 10.359, "Q_barn": -0.22, "natural_abundance_percent": 100.0, "tests_on_radicals": {"with pure d spin": {"all_electron_a_in_HSE06_MHz": -230, "VASP's_error_percent": {"HSE06": 3, "r²SCAN": -24, "PBEsol": 4}}, "with s-like spin": {"all_electron_a_in_HSE06_MHz": 1569, "VASP's_error_percent": {"HSE06": -4, "r²SCAN": 1, "PBEsol": -4}}, "VASP's_error_in_b_in_HSE06_percent": 13}}, "¹⁷O": {"I": "5/2", "γ/2π_MHz/T": -5.774, "Q_barn": -0.0256, "natural_abundance_percent": 0.038, "tests_on_radicals": {"with s-like spin": {"all_electron_a_in_HSE06_MHz": -275, "VASP's_error_percent": {"HSE06": 3, "r²SCAN": 15, "PBEsol": 6}}, "with pure p spin": {"all_electron_a_in_HSE06_MHz": -58.8, "VASP's_error_percent": {"HSE06": 5, "r²SCAN": 69, "PBEsol": 19}}, "VASP's_error_in_b_in_HSE06_percent": 2}}, "²⁵Mg": {"I": "5/2", "γ/2π_MHz/T": -2.608, "Q_barn": 0.199, "natural_abundance_percent": 10.0, "tests_on_radicals": {"with s-like spin": {"all_electron_a_in_HSE06_MHz": -177, "VASP's_error_percent": {"HSE06": 0, "r²SCAN": -6, "PBEsol": 0}}, "VASP's_error_in_b_in_HSE06_percent": 1}}}, "about_the_shells": "No symmetry was imposed on the runs. The approximate point group has those of the crystal's operations that keep the nearby atoms within 0.07 Å (0.2 Å in a flexible network, if its bonds match), and the main spins and their couplings within 15%, in HSE06 or on a mesh if one was run. Spins and tensors are averaged over it, since the supercell and its k-point often have less symmetry than the defect. Where they split like nuclei by more than that, the group found is too low. A shell is the nuclei of one element that lie about as far from the defect's middle and whose principal values match within about 5% of the largest, by symmetry or by chance. Its values are their mean, and its place, neighbours and axis are those of one of them. Only the defect's own atoms, those with the most spin and the most strongly coupled are given, and none that lies nearly as close to the defect's image in the next cell. The values are for one frozen structure, whose spin can be gathered on fewer atoms than ESR finds. A real centre that hops or tunnels between like distortions shows their average, and one on another of the host's sites may differ.", "approximate_point_group": "Cs", "shells": [{"nucleus": "¹¹B", "count": 1, "role": "the defect's own and the one with the most spin in HSE06", "place_Å": "-0.44 0.61 0.44", "neighbours": "1 O at 1.37 Å, 2 Mg at 2.33 Å and 1 Sc at 2.38 Å", "spin_on_each_atom": {"HSE06": 0.581, "DD-PBE0": 0.594, "r²SCAN": 0.578, "PBEsol": 0.52}, "spin_in_its_sphere_in_HSE06": {"s": 0.057, "p": 0.262}, "isotropic_a_MHz": {"HSE06": 247, "DD-PBE0": 253, "r²SCAN": 287, "PBEsol": 204}, "core's_part_of_a_in_HSE06_MHz": -42.2, "axial_b_MHz": {"HSE06": 37.2, "DD-PBE0": 38.1, "r²SCAN": 38.3, "PBEsol": 32.5}, "principal_values_in_HSE06_MHz": [321, 212, 207], "axis_of_b_in_HSE06": "0.52 0.68 -0.52", "quadrupole_coupling_eQVzz/h_MHz": {"HSE06": 4.16, "DD-PBE0": 4.26, "r²SCAN": 4.1, "PBEsol": 3.72}, "η_in_HSE06": 0.23}, {"nucleus": "⁴⁵Sc", "count": 1, "role": "the defect's own", "place_Å": "1.13 -0.26 -1.13", "from_the_nearest_atom_with_the_most_spin_Å": 2.38, "neighbours": "6 O at 2.05 to 2.41 Å and 1 B at 2.38 Å", "spin_on_each_atom": {"HSE06": 0.127, "DD-PBE0": 0.117, "r²SCAN": 0.137, "PBEsol": 0.157}, "spin_in_its_sphere_in_HSE06": {"s": 0.002, "p": 0.005, "d": 0.122}, "isotropic_a_MHz": {"HSE06": -8.84, "DD-PBE0": -5.48}, "core's_part_of_a_in_HSE06_MHz": -22.6, "axial_b_MHz": {"HSE06": 8.86, "DD-PBE0": 8.49, "r²SCAN": 9.15, "PBEsol": 10.1}, "principal_values_in_HSE06_MHz": [-23.9, -11.5, 8.87], "axis_of_b_in_HSE06": "-0.36 0.86 0.36", "quadrupole_coupling_eQVzz/h_MHz": {"HSE06": -16.0, "DD-PBE0": -16.3, "r²SCAN": -15.8, "PBEsol": -14.9}, "η_in_HSE06": 0.28}, {"nucleus": "¹⁷O", "count": 2, "place_Å": "-0.69 -0.34 2.98", "from_the_nearest_atom_with_the_most_spin_Å": 2.73, "neighbours": "5 Mg at 1.96 to 2.06 Å", "spin_on_each_atom": {"HSE06": 0.038, "DD-PBE0": 0.039, "r²SCAN": 0.038, "PBEsol": 0.037}, "spin_in_its_sphere_in_HSE06": {"s": 0.004, "p": 0.021}, "isotropic_a_MHz": {"HSE06": -38.7, "DD-PBE0": -39.2, "r²SCAN": -40.8, "PBEsol": -39.9}, "core's_part_of_a_in_HSE06_MHz": 2.99, "axial_b_MHz": {"HSE06": -4.55, "DD-PBE0": -4.67, "r²SCAN": -4.73, "PBEsol": -4.15}, "principal_values_in_HSE06_MHz": [-47.8, -34.1, -34.1], "axis_of_b_in_HSE06": "-0.04 -0.18 0.98", "quadrupole_coupling_eQVzz/h_MHz": {"HSE06": 1.53, "DD-PBE0": 1.56, "r²SCAN": 1.45, "PBEsol": 1.3}, "η_in_HSE06": 0.03}, {"nucleus": "¹⁷O", "count": 1, "place_Å": "-0.84 1.86 0.85", "from_the_nearest_atom_with_the_most_spin_Å": 1.37, "neighbours": "1 B at 1.37 Å and 5 Mg at 2.05 to 2.41 Å", "spin_on_each_atom": {"HSE06": 0.068, "DD-PBE0": 0.069, "r²SCAN": 0.067, "PBEsol": 0.064}, "spin_in_its_sphere_in_HSE06": {"s": 0.001, "p": 0.047}, "isotropic_a_MHz": {"HSE06": -8.22, "DD-PBE0": -9.78, "r²SCAN": -16.8, "PBEsol": -1.64}, "core's_part_of_a_in_HSE06_MHz": 9.39, "axial_b_MHz": {"HSE06": -13.1, "DD-PBE0": -13.5, "r²SCAN": -12.2, "PBEsol": -11.9}, "principal_values_in_HSE06_MHz": [-34.5, 6.12, 3.68], "axis_of_b_in_HSE06": "0.58 0.58 -0.58", "quadrupole_coupling_eQVzz/h_MHz": {"HSE06": 2.87, "DD-PBE0": 2.96, "r²SCAN": 2.78, "PBEsol": 2.5}, "η_in_HSE06": 0.32}, {"nucleus": "¹⁷O", "count": 1, "place_Å": "1.47 1.81 -1.48", "from_the_nearest_atom_with_the_most_spin_Å": 2.96, "neighbours": "5 Mg at 2.05 to 2.21 Å and 1 Sc at 2.13 Å", "spin_on_each_atom": {"HSE06": 0.032, "DD-PBE0": 0.032, "r²SCAN": 0.033, "PBEsol": 0.033}, "spin_in_its_sphere_in_HSE06": {"s": 0.002, "p": 0.017}, "isotropic_a_MHz": {"HSE06": -16.9, "DD-PBE0": -18.7, "r²SCAN": -18.2, "PBEsol": -8.83}, "core's_part_of_a_in_HSE06_MHz": 2.88, "axial_b_MHz": {"HSE06": -4.33, "DD-PBE0": -4.31, "r²SCAN": -4.45, "PBEsol": -4.47}, "principal_values_in_HSE06_MHz": [-25.5, -12.6, -12.5], "axis_of_b_in_HSE06": "-0.71 -0.04 0.71", "quadrupole_coupling_eQVzz/h_MHz": {"HSE06": -1.25, "DD-PBE0": -1.26, "r²SCAN": -1.25, "PBEsol": -1.2}, "η_in_HSE06": 0.38}, {"nucleus": "¹⁷O", "count": 1, "place_Å": "-0.69 -2.60 0.69", "from_the_nearest_atom_with_the_most_spin_Å": 3.23, "neighbours": "5 Mg at 1.98 to 2.06 Å", "spin_on_each_atom": {"HSE06": 0.02, "DD-PBE0": 0.019, "r²SCAN": 0.02, "PBEsol": 0.021}, "spin_in_its_sphere_in_HSE06": {"s": 0.002, "p": 0.009}, "isotropic_a_MHz": {"HSE06": -13.1, "DD-PBE0": -12.8, "r²SCAN": -13.9, "PBEsol": -16.6}, "core's_part_of_a_in_HSE06_MHz": 1.33, "axial_b_MHz": {"HSE06": -2.06, "DD-PBE0": -2.06, "r²SCAN": -2.27, "PBEsol": -2.09}, "principal_values_in_HSE06_MHz": [-17.2, -11.0, -11.0], "axis_of_b_in_HSE06": "0.04 1.00 -0.04", "quadrupole_coupling_eQVzz/h_MHz": {"HSE06": 1.57, "DD-PBE0": 1.57, "r²SCAN": 1.5, "PBEsol": 1.47}, "η_in_HSE06": 0.19}, {"nucleus": "²⁵Mg", "count": 2, "place_Å": "1.56 1.77 0.74", "from_the_nearest_atom_with_the_most_spin_Å": 2.33, "neighbours": "6 O at 2.01 to 2.40 Å and 1 B at 2.33 Å", "spin_on_each_atom": {"HSE06": 0.021, "DD-PBE0": 0.022, "r²SCAN": 0.02, "PBEsol": 0.019}, "spin_in_its_sphere_in_HSE06": {"s": 0.002, "p": 0.003, "d": 0.002}, "isotropic_a_MHz": {"HSE06": -5.69, "DD-PBE0": -6.07, "r²SCAN": -4.73, "PBEsol": -3.87}, "axial_b_MHz": {"HSE06": -0.67, "DD-PBE0": -0.68, "r²SCAN": -0.67, "PBEsol": -0.6}, "principal_values_in_HSE06_MHz": [-7.02, -5.05, -5.0], "axis_of_b_in_HSE06": "0.68 0.54 0.50", "quadrupole_coupling_eQVzz/h_MHz": {"HSE06": -2.58, "DD-PBE0": -2.53, "r²SCAN": -2.72, "PBEsol": -2.54}, "η_in_HSE06": 0.67}, {"nucleus": "²⁵Mg", "count": 1, "place_Å": "-0.71 3.90 0.71", "from_the_nearest_atom_with_the_most_spin_Å": 3.31, "neighbours": "6 O at 2.05 to 2.12 Å", "spin_on_each_atom": {"HSE06": 0.006, "DD-PBE0": 0.005, "r²SCAN": 0.006, "PBEsol": 0.007}, "spin_in_its_sphere_in_HSE06": {"s": 0.002, "p": 0.001, "d": 0.001}, "isotropic_a_MHz": {"HSE06": -3.79, "DD-PBE0": -3.55, "r²SCAN": -3.95, "PBEsol": -5.21}, "axial_b_MHz": {"HSE06": -0.29, "DD-PBE0": -0.29, "r²SCAN": -0.31, "PBEsol": -0.26}, "principal_values_in_HSE06_MHz": [-4.37, -3.51, -3.5], "axis_of_b_in_HSE06": "-0.11 0.99 0.11", "quadrupole_coupling_eQVzz/h_MHz": {"HSE06": -0.81, "DD-PBE0": -0.84, "r²SCAN": -0.9, "PBEsol": -0.49}}], "agreement_between_methods": {"about": "Each is against HSE06. The overlap is 1 − Σ|s − s′|/Σ(|s| + |s′|) over all atoms, and is 1 where their spins are the same. The counts and the mean are over the shells above that have a principal value of 5 MHz or more in HSE06, and the mean is of the changes' sizes, in the principal value whose axis lies nearest to that of HSE06's largest.", "DD-PBE0": {"overlap_of_the_atoms'_spins": 0.98, "shells_with_the_same_sign_of_a": "7 of 7", "same_strongest_shell": true, "mean_change_in_the_largest_principal_value_percent": 6}, "r²SCAN": {"overlap_of_the_atoms'_spins": 0.99, "shells_with_the_same_sign_of_a": "7 of 7", "same_strongest_shell": true, "mean_change_in_the_largest_principal_value_percent": 10}, "PBEsol": {"overlap_of_the_atoms'_spins": 0.93, "shells_with_the_same_sign_of_a": "7 of 7", "same_strongest_shell": true, "mean_change_in_the_largest_principal_value_percent": 25}}, "host_crystal": {"space_group": "Fm-3m", "primitive_cell_Å": ["2.1019 -2.1019 0.0000", "-2.1019 0.0000 -2.1019", "2.1019 2.1019 0.0000"], "supercell_matrix": [[1, 4, 5], [-1, -2, 3], [3, -2, -1]], "nearest_image_Å": 12.6}, "run_times": ["a rough start in PBEsol or PBEsol+U, an HSE06 relaxation, and the couplings in HSE06 and then in the three other methods, in VASP (160 atoms): 3,540 s on 16 vCPUs (Intel Xeon)."]}